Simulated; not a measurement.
{"formula": "BaMgBe2F8", "space_group": "C2/m", "property": "Bader charges", "method": {"name": "r²SCAN, with Bader's analysis of the density", "program": "our DFT code", "known_error": "In our tests on over 100 crystals, our DFT code's and VASP's mean charges of an element differed by 0.01 e in the median, and by about 0.3 e at most, in perchlorates, where our DFT code's match a calculation with all the electrons."}, "notes": ["A Bader charge is not an oxidation state: in a salt it's usually smaller, and in an alloy it also counts how the atoms share the space.", "Our own script averages the atoms' charges, and gives any maximum of the density on a bond between two like atoms of a non-metal or metalloid to those atoms.", "The remaining notes are on the crystal's structure and ground state.", "The gap of a halide in r²SCAN is typically 25 to 35% too narrow, by our tests."], "caution": "The crystal's structure or ground state is in some doubt; see the notes after the results.", "values": {"mean_charges_e": {"Ba": 1.77, "Mg": 1.8, "Be": 1.78, "F": -0.89}, "mean_basin_volumes_Å3": {"Ba": 24.9, "Mg": 4.4, "Be": 1.3, "F": 15.7}}, "structure": {"cell": {"a": 8.297, "b": 5.222, "c": 7.535, "beta": 93.66}, "sites": [["Ba", "2a", 0, 0, 0], ["Mg", "2c", 0, 0, 0.5], ["Be", "4i", 0.3655, 0, 0.7133], ["F", "4i", 0.225, 0, 0.577], ["F", "4i", 0.3159, 0, 0.9112], ["F", "8j", 0.0294, 0.2561, 0.3073]], "relaxed_in": "r²SCAN", "starting_structure": "a calculated one from the Alexandria database"}, "ground_state": {"method": "r²SCAN", "program": "our DFT code", "energy_above_hull_meV_per_atom": 25, "magnetic_order": "none"}, "notes_on_the_results": {"notes": ["The basins leave out 3% of the cell, where the density is under 0.001 electrons per bohr³.", "The remaining notes are on the crystal's structure and ground state.", "Started from a learned potential's guess instead, DFT relaxes the crystal into another form, with space group P-3m1 and 13.71 Å³ per atom, which is 10 meV per atom lower, and which the energy above the hull doesn't count."]}, "run_times": {"this_property": ["Our DFT code, r²SCAN single point with Bader charges (12 atoms, 240 k-points): 18 s on 4 vCPUs (Intel Xeon)."]}}